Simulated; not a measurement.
{"formula": "Cs2Rb2PtO4", "space_group": "C2/m", "property": "magnetic ground state among collinear orders", "method": {"name": "r²SCAN", "program": "dft", "known_error": "On insulators without a U in our tests, it told rightly whether a magnet has a net moment or is an antiferromagnet in 124 of 135, missed measured ordered moments by 0.4 μB on average, and gave an order to 9 of 22 that really have none. Its competing phases and elements may have used any of our builds. Put on one zero, their energies agreed within 0.13 meV per atom in nine of ten, but about one magnetic run in fifty ended in another state."}, "notes": ["The moments are spins alone, and a site's is that within a sphere whose radius is about 0.4 of its atom's shortest bond.", "The values with spin–orbit coupling rest on a further run, with no atom moved and the spins started along c. All the others leave it out.", "The magnetic orders were compared without spin–orbit coupling, which is strong on Pt, and can change which is lowest."], "caution": "Some of these results are doubtful; see the notes after them.", "values": {"magnetic_order": "antiferromagnetic", "kind_of_order_is_decided_in_this_method": true, "net_moment_μB_per_formula_unit": 0.0, "site_moments_μB": {"Pt": [0.65, -0.65], "O": [0.35, -0.35, 0.12, -0.12]}, "with_spin_orbit": {"sizes_of_spin_moments_μB": {"Pt": 0.59, "O": {"from": 0.11, "to": 0.32}}}, "without_it_on_the_same_k_points": {"sizes_of_spin_moments_μB": {"Pt": 0.65, "O": {"from": 0.12, "to": 0.35}}}, "list_of_orders_from_another_structure_or_filling": [{"order": "spins opposed in all of the Pt–Pt pairs at 6.09 Å and none at 6.33 Å", "energy_meV_per_magnetic_atom": -0.5}, {"order": "spins opposed in all of the Pt–Pt pairs at 6.09 Å and half at 6.33 Å", "energy_meV_per_magnetic_atom": -0.3}, {"order": "spins opposed in all of the Pt–Pt pairs at 6.09 Å and all at 6.33 Å", "energy_meV_per_magnetic_atom": -0.1}, {"order": "parallel spins", "energy_meV_per_magnetic_atom": 0}, {"order": "the ground state's order (spins opposed in half of the Pt–Pt pairs at 6.09 Å and none at 6.33 Å)", "energy_meV_per_magnetic_atom": 0.8}]}, "structure": {"cell": {"a": 10.237, "b": 6.641, "c": 6.352, "beta": 108.76}, "sites": [["Cs", "4i", 0.3849, 0, 0.1702], ["Rb", "4i", 0.1913, 0, 0.5913], ["Pt", "2a", 0, 0, 0], ["O", "8j", 0.1104, 0.2068, 0.1932]], "relaxed_in": "r²SCAN", "starting_structure": "a calculated one, made by putting other elements into a structure from the Materials Project or the Crystallography Open Database and relaxing it with the learned potential PET-OMat"}, "ground_state": {"method": "r²SCAN", "program": "dft", "energy_above_hull_meV_per_atom": 0}, "notes_on_the_results": {"notes": ["By their coarse meshes of k-points, the list's energies can be several meV off.", "The runs in the list of orders had another structure, spin state or filling of the orbitals than the ground state, so their energies don't measure the coupling of its spins.", "Spins are opposed in half of the Pt–Pt pairs at 6.10 Å and in none at 6.35 Å. The spins form alternating (110) layers, 5.5 Å apart. With its spins parallel, the net moment is 2.00 μB per formula unit, which counts the spin outside the spheres too.", "This is the lowest state found from nine collinear starts. The list's distances and energies, per Pt, are from rougher runs with fewer k-points, on the structure to which parallel spins first relaxed. With the two compared states relaxed and with the full k-points, this state lies 4.6 meV per Pt below parallel spins. The order that is lowest in the list was relaxed too, and ended clearly higher. The list leaves out further states, from +0.4 up.", "Parallel spins gain 37 meV per Pt by a distortion that changes the crystal's symmetry, to which an opposed order led, and the comparison allows for that.", "In its magnetic order, a distortion strains the crystal by up to 0.5% and shifts atoms by up to 0.05 Å, which is averaged out in the structure that is given. Before that averaging, Pt has 4 O (2 at 1.89 and 2 at 1.99 Å).", "Without a U, the gap in r²SCAN of a compound with moments on an open d shell can be several times too narrow."]}}